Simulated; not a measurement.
{"formula": "SrMg2", "space_group": "Imma", "property": "orbital make-up of the electronic states", "method": {"name": "r²SCAN, with Löwdin's projections of the states", "program": "our DFT code", "known_error": "In our tests on 61 crystals, our DFT code and VASP agreed within 0.05 eV on a centre and 1 point on a share nine times in ten, but another choice of orbitals often changes a share by 10 to 60% of itself, and typically moves a centre by 0.1 eV, or by 0.3 for an early metal's d and 0.7 for a metal's p."}, "notes": ["Our DFT code projects the states on free atoms' orbitals, made orthogonal by Löwdin's method, and our own script averages over energy, so counts and shares are approximate.", "Densities of states are of both spins, and are converged to about 5%, except beside narrow peaks and in dips. Those at the Fermi level are averaged over about 0.1 eV, so beside a steep edge they take in its tail.", "The empty d shell of Sr is projected on for the shares, and not for the counts.", "The d shell of Sr is wide enough to take in part of the neighbours' states, so its weight at the Fermi level can be too high."], "caution": "Some of these results are doubtful; see the notes after them.", "values": {"states_at_the_fermi_level_per_eV_per_atom": 0.63, "mean_states_per_eV_per_atom_in_ranges_from_the_fermi_level": {"−1.5 to 0 eV": 0.57, "−0.3 to 0 eV": 0.75, "0 to 0.3 eV": 0.69, "0 to 1.5 eV": 0.69}, "shares_at_the_fermi_level_percent": {"Sr 4d": 48, "the rest": 52}, "states_at_the_fermi_level_per_eV_per_atom_of_its_element": {"Sr 4d": 0.92}}, "structure": {"cell": {"a": 5.348, "b": 8.492, "c": 8.744}, "sites": [["Sr", "4e", 0, 0.25, 0.0552], ["Mg", "8h", 0, 0.0658, 0.664]], "relaxed_in": "r²SCAN", "starting_structure": "a calculated one from the Alexandria database"}, "ground_state": {"method": "r²SCAN", "program": "our DFT code", "energy_above_hull_meV_per_atom": 73, "magnetic_order": "none"}, "notes_on_the_results": {"notes": ["This analysis names no shell of its elements.", "Within 1.5 eV of the Fermi level the density of states, per eV and atom and averaged over about 0.1 eV, is highest (0.83) at +1.20 eV. Within 1.5 eV of the Fermi level it is lowest (0.36) at −1.30 eV.", "The rest of the states lies in shells that aren't named, such as most elements' outer s, or in no orbital, as between the atoms. At the Fermi level it is so large that the named shells are a poor description. Most metals' empty p shells aren't projected on, so their neighbours' counts and shares take in part of that weight.", "The remaining notes are on the crystal's structure and ground state.", "The crystal lies 73 meV per atom above another structure of this formula, one from the Materials Project in space group P6_3/mmc."]}, "run_times": {"this_property": ["Our DFT code, r²SCAN single point with density of states (6 atoms, 8×8×8 k-mesh, 15×15×15 k-mesh for the density of states): 33 s on 16 vCPUs (Intel Xeon)."]}}